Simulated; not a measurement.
{"formula": "SmCuP2", "space_group": "I4/mmm", "property": "surface energy and work function", "of": {"face": "(1 0 1)", "termination": "half a plane of P, with P at 0.65 Å and Cu at 0.92 Å beneath it as cut"}, "method": {"name": "r²SCAN on a slab", "program": "our DFT code", "known_error": "In our r²SCAN tests, work functions were 0.2 eV too low on average and up to 0.7 (37 faces of 16 crystals), and five elements' mean surface energies within 21% of measurement; compounds' are untested."}, "notes": ["The surface stress is rough: in our test on one face of a metal, it went from 0.8 to 1.9 N/m with the mesh and the thickness.", "The cut leaves half of one plane on each side, and a face that ends in a whole plane can have very different values.", "The cut breaks 15.8 Sm–P (2.92 to 2.98 Å), 5.3 Cu–Cu (2.66 Å), 5.3 Cu–P (2.38 Å), 5.3 P–P (2.66 Å), 5.3 Sm–Cu (3.26 Å) and 5.3 Sm–Sm (3.77 Å) bonds per nm², for the two new faces together.", "The slab is bare and stoichiometric. A learned potential (PET-OMat) chose its cut and starting positions, from which r²SCAN relaxed it, with its middle held. A reconstruction may have been missed, and no other thickness was tried.", "The remaining notes are on the crystal's structure and ground state.", "A real form can lie above another if it is made at high pressure or temperature. DFT can also misrank two forms, as r²SCAN puts rutile above anatase, and hcp Co above bcc.", "Sm is calculated as trivalent, with its 4f electrons held in the core, so their moment and levels are left out. Its PAW file is pslibrary's, regenerated with an added f projector that was set by agreement with VASP."], "caution": "Some of these results are doubtful; see the notes after them.", "values": {"surface_energy_J_per_m2": 1.22, "work_function_eV": 4.57, "tensile_surface_stress_averaged_over_directions_N_per_m": 0.4, "outer_atoms_move_out_from_slab_middle_A": {"P": -0.32}}, "structure": {"cell": {"a": 3.766, "c": 19.848}, "sites": [["Sm", "4e", 0, 0, 0.116], ["Cu", "4d", 0, 0.5, 0.25], ["P", "4c", 0, 0.5, 0], ["P", "4e", 0, 0, 0.3232]], "relaxed_in": "r²SCAN", "starting_structure": "a calculated one from the Materials Project", "slab": {"atoms": 48, "thickness_A": 11.1, "surface_cell": {"a": 7.53, "b": 10.28, "gamma": 100.6}}}, "ground_state": {"method": "r²SCAN", "program": "our DFT code", "energy_above_hull_meV_per_atom": 37, "magnetic_order_without_4f_moments": "none"}, "notes_on_the_results": {"notes": ["Relaxed in a learned potential, the crystal itself gains a little by distorting, which may have lowered this surface energy by up to 0.09 J/m².", "Another cut of this face gives 1.25 J/m², as the mean of its two sides.", "The remaining notes are on the crystal's structure and ground state.", "The crystal lies 37 meV per atom above another structure of this formula, one built by analogy in space group Pnma."]}, "run_times": {"this_property": ["The learned potential PET-OMat, first guess at the structure, which DFT may not use (8 atoms): 10 s on 4 vCPUs (Intel Xeon).", "The learned potential PET-OMat, screening and relaxations of candidate slabs, 4 runs (at most 112 atoms): from 42 s (1 face) to 4.9 min (12 faces) on 16 vCPUs (AMD EPYC), summing to 8.3 min.", "Our DFT code, r²SCAN relaxation in a fixed cell, 5 runs (cell with vacuum): from 51 s (32 atoms, 50 k-points, 5 steps) to 1.9 min (64 atoms, 15 k-points, 5 steps) on 16 vCPUs (AMD EPYC), summing to 6.7 min.", "Our DFT code, r²SCAN single point, 8 runs: from 45 s (16 atoms, 768 k-points) to 2.5 min (64 atoms, 32 k-points, cell with vacuum) on 16 vCPUs, summing to 11 min.", "Our DFT code, r²SCAN single point, 2 runs (8 atoms): 78 s (1,440 k-points) and 81 s (1,620 k-points) on 4 vCPUs (AMD EPYC).", "Together these used 7.2 vCPU-hours.", "These runs were for 5 cuts of its faces together."]}}